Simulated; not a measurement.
{"formula": "BaSnS2", "space_group": "P2_1/c", "property": "surface energy and band edges", "of": {"face": "(1 0 0)", "termination": "S, with Sn at 0.18 Å and S at 2.71 Å beneath it as cut"}, "method": {"name": "r²SCAN+rVV10 on a slab, with HSE06 for the band edges that are marked so", "program": "dft", "known_error": "In our tests on ten faces, ionisation energies were on average 0.4 eV off in HSE06 and 0.8 in r²SCAN, and up to 1.1 and 1.7 too low (MgO), and seven faces' affinities 0.3 and 0.4 eV off on average, and up to 0.9 and 1.2; the surface energy is untested."}, "notes": ["The band edges are the crystal's own, and leave out the face's states in the gap.", "The cut isn't flat, but goes round some atoms.", "The cut breaks 5.3 Ba–S (3.22 Å) bonds per nm², for the two new faces together.", "The slab is bare and stoichiometric. A learned potential (PET-OMat) chose its cut and starting positions, from which r²SCAN+rVV10 relaxed it, with its middle held. A reconstruction may have been missed.", "The values leave out spin–orbit coupling.", "The remaining notes are on the crystal's structure and ground state.", "The gap in r²SCAN+rVV10 is typically 20 to 30% too narrow, by our tests."], "caution": "Some of these results are doubtful; see the notes after them.", "values": {"surface_energy_J_per_m2": 0.52, "ionisation_energy_eV": 6.16, "electron_affinity_eV": 4.14, "ionisation_energy_hse06_eV": 6.31, "electron_affinity_hse06_eV": 3.94, "gap_at_face_eV": 1.4, "filled_surface_states_above_valence_top_eV": 0.61, "tensile_surface_stress_averaged_over_directions_N_per_m": 0.2, "outer_atoms_move_out_from_slab_middle_A": {"S": -0.05}}, "structure": {"cell": {"a": 6.102, "b": 12.155, "c": 6.262, "beta": 97.26}, "sites": [["Ba", "4e", 0.063, 0.1188, 0.2594], ["Sn", "4e", 0.4527, 0.6317, 0.6979], ["S", "4e", 0.1311, 0.125, 0.7669], ["S", "4e", 0.4221, 0.6605, 0.1061]], "relaxed_in": "r²SCAN+rVV10", "starting_structure": "a measured one from the Crystallography Open Database", "slab": {"atoms": 48, "thickness_A": 18.2, "surface_cell": {"a": 6.26, "b": 12.15, "gamma": 90.0}}}, "ground_state": {"method": "r²SCAN+rVV10", "program": "dft", "energy_above_hull_meV_per_atom": 0, "magnetic_order": "none"}, "notes_on_the_results": {"notes": ["The surface stress isn't converged with thickness: a thinner slab gives 0.0 N/m."]}, "run_times": {"this_property": ["The learned potential PET-OMat, first guess at the structure, which DFT may not use (16 atoms): 7 s on 4 vCPUs (Intel Xeon).", "The learned potential PET-OMat, screening and relaxations of candidate slabs, 3 runs (at most 128 atoms): from 67 s (1 face) to 4.4 min (14 faces) on 16 vCPUs (AMD EPYC), summing to 6.7 min.", "r²SCAN+rVV10 relaxation in a fixed cell, 7 runs (cell with vacuum): from 7 s (16 atoms, 9 k-points, 7 steps) to 34 s (48 atoms, 6 k-points, 6 steps) on 16 vCPUs, summing to 2.4 min.", "r²SCAN+rVV10 single point, 7 runs (cell with vacuum): from 5 s (16 atoms, 16 k-points) to 34 s (48 atoms, 8 k-points) on 16 vCPUs, summing to 2.3 min.", "r²SCAN+rVV10 single point, 6 runs: from 11 s (16 atoms, 4 k-points, cell with vacuum) to 28 s (16 atoms, 32 k-points) on 4 vCPUs, summing to 1.8 min.", "r²SCAN+rVV10 single point with band energies, 3 runs (cell with vacuum): from 32 s (32 atoms, 16 k-points, bands at 20 k-points) to 56 s (48 atoms, 8 k-points, bands at 14 k-points) on 16 vCPUs, summing to 2.1 min.", "r²SCAN+rVV10 single point with band energies, 2 runs (16 atoms, bands at 1 k-point): 9 s (20 k-points) and 10 s (18 k-points) on 4 vCPUs (AMD EPYC).", "HSE06 single point with band energies (16 atoms, 20 k-points, bands at 4 k-points): 26 s on 16 vCPUs (AMD EPYC).", "HSE06 single point, 3 runs (cell with vacuum): from 7 s (16 atoms, 4 k-points) to 33 s (32 atoms, 2 k-points) on 16 vCPUs, summing to 55 s.", "Together these used 4.1 vCPU-hours.", "These runs were for 4 cuts of its faces together."]}}